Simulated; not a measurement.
{"formula": "Ba2Mo3O10", "space_group": "C2/m", "property": "lattice thermal conductivity", "of": {"temperature_K": 600}, "method": {"name": "the phonons' Boltzmann equation with three-phonon, four-phonon and isotope scattering but none by spins, and wave-like tunnelling between branches, on forces from r²SCAN+U", "program": "The DFT code, phono3py 4.13 and FourPhonon 1.3, with our own scripts for the force constants", "known_error": "In our tests near 300 K, some in PBEsol, crystals that were too anharmonic for this method or had imaginary modes came out at 0.3 to 4 times the measured value."}, "notes": ["The crystal is taken as perfectly ordered, and any mixing of its elements on one kind of site, as in a solid solution, would usually lower the conductivity, and greatly if their masses differ widely.", "An element's sites are numbered in the order in which the structure lists them.", "Wavevectors q are in the reciprocal axes of the conventional cell.", "The remaining notes are on the crystal's structure and ground state.", "The gap in r²SCAN+U may be too narrow, but a U on Mo or W can also open a gap in a crystal that is really a metal.", "r²SCAN+U can choose the wrong magnetic order, or give one to a crystal that really has none.", "A U can give moments to a compound with one d electron that really has none, as it does the metal SrVO₃, and VO₂, whose ions really pair."], "caution": "Some of these results are doubtful; see the notes after them.", "structure": {"cell": {"a": 18.464, "b": 6.118, "c": 7.851, "beta": 113.03}, "sites": [["Ba", "4i", 0.1088, 0, 0.7203], ["Ba", "4i", 0.2106, 0, 0.3123], ["Mo", "4g", 0, 0.2384, 0], ["Mo", "4i", 0.3161, 0, 0.9856], ["Mo", "4i", 0.4215, 0, 0.5423], ["O", "4e", 0.25, 0.25, 0], ["O", "4h", 0, 0.2992, 0.5], ["O", "4i", 0.024, 0, 0.1807], ["O", "4i", 0.2735, 0, 0.7375], ["O", "4i", 0.3681, 0, 0.2473], ["O", "4i", 0.473, 0, 0.8014], ["O", "8j", 0.1027, 0.2672, 0.0194], ["O", "8j", 0.1427, 0.2744, 0.4819]], "relaxed_in": "r²SCAN+U (U = 2.7 eV on Mo)", "starting_structure": "a calculated one from the Alexandria database"}, "values": {"conductivity_W_per_m_K": null}, "ground_state": {"method": "r²SCAN+U", "program": "dft", "energy_above_hull_meV_per_atom": 90, "magnetic_order": "antiferromagnetic"}, "notes_on_the_results": {"notes": ["The conductivity isn't settled, since at 600 K the calculated widths of its phonons are on average 9.9% of their frequencies, and we trust this perturbation theory only up to 8%. The fitted force constants give no imaginary phonon.", "The solution itself came to 1.19 W/(m K), as a mean over directions. That and the figures below may be far off, and count as no values. In our tests, crystals that were too anharmonic mostly came out at 0.4 to 0.9 times their measured conductivities, but CuI at 4 times. The force constants were fitted to the forces in 70 randomly displaced supercells, with Born charges found by perturbation theory with PBEsol+U, on the crystal as relaxed in that, with a U of 4.38 eV on Mo.", "By direction, the solution came to 1.35 W/(m K) along a, 1.12 along b and 1.10 along c.", "The forces are those of the antiferromagnetic state that was calculated, at 0 K. Its spins or orbitals then have less symmetry than the crystal, so the fit averages the force constants over their domains, and misses the harmonic forces by 0.7%. Heat that the spins carry is left out, and so is their scattering of phonons. That scattering would lower the lattice's part, above all where the spins are disordered. In our test at 300 K, MnF₂, MnO and MnTe, and NiO and Fe₂O₃ with a U, came out at 0.7 to 1.4 times their measured conductivities, but Cr₂O₃ at 3.4 times.", "The heat capacity is 2.82 MJ/(m³ K). In displacements as large as classical thermal motion's, the cubic forces are 23% of the harmonic ones. The strongest bonds set that figure, which says little of a loosely held atom. Over all the modes, most of which carry little heat, the phonons' widths are on average 9.9% of their frequencies. Four-phonon collisions make 28% of the scattering of those that carry the heat.", "Half of the heat is carried by phonons below 57 cm⁻¹, and nine tenths below 379, in a spectrum that reaches 873. Half is carried by free paths of over 2.0 nm, in modes that hold 0.74% of the heat capacity. Half is carried by phonons that are faster than 2.1 km/s, and half by those that live longer than 1.2 ps. These medians follow whichever modes still carry the heat, so more scattering can raise them.", "By frequency, in steps of 100 cm⁻¹ from zero, the shares of the heat are 66, 11, 9, 5, 2, 1 and 3%, with 3% above 700. By branch, counted from the lowest at each wavevector, the first 6 carry 17, 22, 14, 3, 2 and 1%, and the other 84 together 41%.", "These are the 8 modes with the largest shares of the heat on this mesh of 210 wavevectors, each with its number of equivalent wavevectors, its frequency, speed and lifetime, and their joint share: branch 3 at q = (1/3, 0, 0), ×2, 39 cm⁻¹, 5.6 km/s, 5.7 ps, 6.3%; branch 1 at q = (0, 1/7, 0), ×2, 25 cm⁻¹, 3.1 km/s, 8.4 ps, 3.7%; branch 3 at q = (1/3, 0, −1/5), ×2, 45 cm⁻¹, 4.7 km/s, 2.8 ps, 3.0%; branch 2 at q = (1/3, 0, 0), ×2, 22 cm⁻¹, 3.0 km/s, 8.8 ps, 2.9%; branch 2 at q = (0, 1/7, 0), ×2, 26 cm⁻¹, 3.0 km/s, 6.7 ps, 2.7%; branch 1 at q = (1/3, 1/7, 0), ×4, 30 cm⁻¹, 2.7 km/s, 4.9 ps, 2.7%; branch 2 at q = (1/3, 1/7, 0), ×4, 31 cm⁻¹, 2.7 km/s, 4.8 ps, 2.6%; branch 3 at q = (0, 0, 1/5), ×2, 43 cm⁻¹, 4.3 km/s, 2.8 ps, 2.5%. The modes nearest Γ also stand for the longer waves that the mesh misses, so their shares, and those of the lowest frequencies, depend on the mesh. The four-phonon rates are sampled at random, so the lifetime and share of a mode that is scattered mostly that way can be far off.", "It would be 18% higher without four-phonon scattering, the same with one isotope of each element, and the same by relaxation times. Tunnelling between modes gives 67% of it, or 0.80 W/(m K), which is left out of the shares of the heat above. Our own correction for the longest sound waves, which phono3py's mesh samples poorly, gives 5% of the conductivity. In grains of 100 nm, whose walls scatter every phonon, it is 1.16 W/(m K), or 97% as much. That includes 0.80 W/(m K) of tunnelling, which was calculated again with the walls' scattering added to the modes' widths. Of the heat in those grains, tunnelling aside, half is carried below 61 cm⁻¹ and nine tenths below 396, and the lowest three branches carry 48%. With tunnelling, the conductivity within such a grain is 1.31 W/(m K) along a, 1.09 along b and 1.08 along c. Tunnelling isn't calculated again for the mean values without four-phonon scattering and with one isotope of each element, but is held at 0.80 W/(m K).", "By the fitted force constants, the lowest optical mode at Γ is 51 cm⁻¹, moving the atoms mostly along b, with 60% of its kinetic energy on Ba (39% on Ba2 and 21% on Ba1) and 31% on Mo (30% on Mo3); and the lowest mode of the waves that double the cell, at the zone-boundary point q = (1, 0, 0), is 32 cm⁻¹, with 50% of its kinetic energy on O (16% on O4 and 14% on O1), 39% on Ba (38% on Ba2) and 12% on Mo. Under 40 cm⁻¹ the fit can be off by tens of cm⁻¹, and can hide a weak instability. A mode can be low because its atoms are heavy, so these shares needn't show which atom is held most loosely.", "At 600 K its phonons are strongly damped. Heat then also shifts their frequencies, which is left out, and can change the value by a third or more.", "In its harmonic spectrum, by frozen waves, a mode at Γ or on the zone's boundary is too soft, beside the calculation's noise, to be sure of its frequency or that it's real.", "The remaining notes are on the crystal's structure and ground state.", "A U works against bonds between atoms of Mo or W, and favours moments in their place. In this crystal, atoms of Mo or W have moments, and their polyhedra share edges or faces. Not all such neighbours really bond. But if these do, their moments, their couplings and the gap may be false, and a form with shorter bonds may be more stable. An oxide may also seem much more stable than it is: of 36 with such moments, the U lowered the energy above the hull in 28, and by over 100 meV per atom in 11."]}, "run_times": {"this_property": ["Drawing of randomly displaced supercells: 4 s on 4 vCPUs (Intel Xeon).", "r²SCAN+U single point, 74 runs (spin-polarised): from 49 s (120 atoms, 4 k-points) to 17 min (150 atoms, 6 k-points) on 16 vCPUs (Intel Xeon), summing to 3.1 h.", "PBEsol+U single point, 3 runs (30 atoms, spin-polarised): from 15 s (36 k-points) to 2.5 min (96 k-points) on 16 vCPUs, summing to 3.2 min.", "PBEsol+U search for the lowest filling of the orbitals (30 atoms, 8 k-points, spin-polarised, light settings): 3.0 min on 4 vCPUs (Intel Xeon).", "PBEsol+U relaxation (30 atoms, 36 k-points, spin-polarised, 9 steps): 63 s on 16 vCPUs (Intel Xeon).", "PBEsol+U single point with band energies, 3 runs (30 atoms, 96 k-points, spin-polarised): from 61 s (bands at 15 k-points) to 1.8 min (bands at 146 k-points) on 16 vCPUs, summing to 3.8 min.", "PBEsol+U DFPT permittivity and Born charges with their ground state (30 atoms, 80 k-points, further k-points of its own for the field's response, spin-polarised): 7.0 min on 16 vCPUs (Intel Xeon).", "phono3py and FourPhonon, phonon Boltzmann transport with three-phonon scattering and randomly sampled four-phonon processes, after a fit of force constants to given forces (30 atoms, 210 three-phonon q-points): 9.6 min on 16 vCPUs (AMD EPYC).", "Together these used 56 vCPU-hours."]}}